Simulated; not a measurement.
{"step": "TaCp(CO)4* → TaCp(CO)3* + CO*", "abbreviations": {"Cp": "cyclopentadienyl, C5H5"}, "face": "Al₃Ta(110)", "about": "Part of a network of reactions for the thermal atomic layer deposition of Al3Ta on itself. The slab was cut from the crystal at rev-vdW-DF2's lattice (a = 3.846, c = 8.550 Å), and is 8.1 Å thick, with its lowest 57% of atoms held and Al outermost. In rev-vdW-DF2 it had the lowest surface energy of 23 endings of 9 low-index faces that aren't polar, each in its smallest cell, at chemical potentials midway between those of the film's equilibria with its two neighbouring solids. In rev-vdW-DF2's tests of this slab with Cl, CO and an adatom, a finer k-mesh than the energies' moved an energy of adsorption by up to 0.01 eV (0.7%), a wider cell (where the site was the same) by 0.01 eV (0.6%), and more held layers by 0.04 eV (2.3%), where the percentages are of those energies' mean size.", "method": "Plane-wave PAW DFT in our DFT code. rev-vdW-DF2 made the structures and vibrations, from starts that learned potentials proposed, and r²SCAN+rVV10, optB88-vdW and RPBE are single points on those structures. optB88-vdW is close kin to rev-vdW-DF2, so their agreement shows little, and RPBE has no dispersion, so it binds large fragments too weakly. A star marks what is adsorbed. Each fragment is alone in its cell on a clean face, where a film that grows is crowded and rough. Energies are electronic, with no zero-point energy unless they say so. The slab is Al88Ta24, with its lowest 64 atoms held, in a cell of 1.86 nm² by 27.5 Å, with a dipole correction. Its k-mesh is 2×2 shifted for structures and 3×3 shifted for energies, which are extrapolated from a Gaussian smearing of 0.2 eV. Each energy had a search for lower electronic states. rev-vdW-DF2's also tested for a magnet, and the other methods have spin only where it found one. Wavenumbers are with the slab held still, so by the reduced mass the stretch of a bond to one of its atoms is too low, by up to about half where that atom is much the lighter. Reactants and products are each at their lowest found, and apart, from runs that aren't among those timed here. For a metal complex that any cycle doses, a whole silane, H2, O2, O3 and N2O, that is only among the forms in which it lands from the gas. Free molecules and solids were relaxed in rev-vdW-DF2 too, in cells and meshes of their own, and each method has one cutoff for them and the slab. Atoms count as bonded within 1.22 times the sum of their covalent radii plus 0.1 Å, and hollows of different stacking aren't told apart.", "search": "The learned potential PET-MAD began 18 scans and 40 guesses with the bonds half made, and refined the lowest, which it also tried at 24 other places. Another learned potential climbed from 32 copies of the lowest tops. DFT tried 3 of the lowest paths, and a lower one may exist. Moves between sites and conformers are taken to be faster than the step. One calculator jumped between all these structures, which is the likely cause of any warning on its trajectory's energy.", "known_errors": ["Against 15 barriers of small molecules on Ru, Rh, Ir and NiAl, derived from measurements (three are those of functionals that match molecular beams, one of them RPBE), the mean absolute error was 0.41 eV (46% of the mean size) in rev-vdW-DF2, 0.50 (55%) in r²SCAN+rVV10, 0.35 (39%) in optB88-vdW and 0.16 (18%) in RPBE. On average rev-vdW-DF2 put the 7 from the gas 0.56 eV (77%) too low, the 5 splittings on the surface 0.29 eV (31%) too low and the 3 recombinations 0.28 eV (22%) too high. In rev-vdW-DF2, 29 differences between them of over 0.2 eV (0.87 on average) were 58% off, and 86% had the right sign. So rev-vdW-DF2 missed our pass mark (0.2 eV and 25%, with differences under 50% off and 85% right in sign). RPBE met it. Trends between faces are barely tested. No measured case had a halogen, a precursor or a large ligand, or was on Mo or a silicide.", "In all 26 whole reactions that were checked against tabulated enthalpies (of metal halides, carbonyls and RuO₄), all four methods put the way from the gaseous precursor to the film too far uphill, by a mean 1.6 to 1.9 eV a molecule (47% to 57% of the mean size). Their spread doesn't show this error, and how it's shared among the steps is unknown.", "A random 162 steps were searched again on PET-MAD alone, about three times as hard and from another seed. In rev-vdW-DF2 its top was over 0.1 eV lower (about 14% of a typical barrier) in 24, and that much higher in 11. Only 10 of the lower ones were converged saddles that lead to the products, and those were at most 0.5 eV lower.", "As a test of the program alone, VASP made r²SCAN+rVV10 single points on the same structures for 1099 steps of smaller fragments without spin. Its barriers differed from our DFT code's by a mean 0.004 eV (0.6% of their mean size), and by at most 0.03."], "outcome": "The top is a saddle that was converged on DFT's forces, with a negative curvature along its mode. DFT relaxations from its two sides gave the structures before and after it. Those could stop at 0.05 eV/Å, so either may be a shelf and no true minimum.", "top_above_the_reactants_eV": {"rev-vdW-DF2": 0.27, "r²SCAN+rVV10": 0.28, "optB88-vdW": 0.21, "RPBE": 0.24, "range": "0.07 eV, 28% of their mean size (0.07 eV without RPBE)"}, "top_above_the_free_molecule_eV": {"rev-vdW-DF2": -0.58, "r²SCAN+rVV10": -0.65, "optB88-vdW": -0.68, "RPBE": 1.37, "range": "2.05 eV, 250% of their mean size (0.10 eV without RPBE)", "signs": "differ, but only by RPBE's"}, "reaction_energy_eV": {"rev-vdW-DF2": -1.1, "r²SCAN+rVV10": -1.11, "optB88-vdW": -1.07, "RPBE": -1.16, "range": "0.09 eV, 8% of their mean size (0.04 eV without RPBE)", "signs": "agree"}, "rates": {"about": "By transition-state theory, at kT/h over the highest in free energy of the top and the two sides, with no tunnelling, diffusion or count of equivalent paths. Where two fragments meet, a constant is per site, and is to be multiplied by both coverages. The adsorbate's atoms vibrate harmonically on a rigid slab, with imaginary modes and those under 50 cm⁻¹ raised to that, which understates the entropy of what is loosely bound.", "°C": [200, 300, 400], "forward": {"rev-vdW-DF2_zero_point_change_to_the_top_eV": 0.0, "rev-vdW-DF2_prefactor_over_the_top_at_300_°C_per_s": "4.3e+11", "log10_rate_constant_per_s": {"rev-vdW-DF2": [8.8, 9.3, 9.6], "r²SCAN+rVV10": [8.7, 9.2, 9.5], "optB88-vdW": [9.4, 9.8, 10.0], "RPBE": [9.1, 9.5, 9.8], "range": [0.7, 0.6, 0.5], "range_without_RPBE": [0.7, 0.6, 0.5]}}, "backward": {"rev-vdW-DF2_zero_point_change_to_the_top_eV": -0.01, "rev-vdW-DF2_prefactor_over_the_top_at_300_°C_per_s": "7.3e+11", "log10_rate_constant_per_s": {"rev-vdW-DF2": [-2.6, -0.1, 1.7], "r²SCAN+rVV10": [-2.8, -0.2, 1.6], "optB88-vdW": [-1.6, 0.7, 2.4], "RPBE": [-3.0, -0.4, 1.5], "range": [1.4, 1.1, 0.9], "range_without_RPBE": [1.2, 0.9, 0.8]}}, "from_the_gas": {"about": "Of an ideal gas that is trapped at every collision, and then either leaves or takes this step, on 15 sites a nm².", "collisions_per_site_and_s_at_10_Pa": [4300.0, 3900.0, 3600.0], "log10_chance_per_collision": {"rev-vdW-DF2": [-1.0, -2.0, -2.7], "r²SCAN+rVV10": [-0.4, -1.4, -2.2], "optB88-vdW": [-0.3, -1.2, -2.0], "RPBE": [-21.7, -19.1, -17.3], "range": [21.4, 17.9, 15.3], "range_without_RPBE": [0.7, 0.8, 0.7]}}}, "in_rev-vdW-DF2": {"apart": {"TaCp(CO)4*": "Ta to 2 Al and 1 Ta; C to 2 Al and 1 Ta; O to 2 Al", "TaCp(CO)3*": "Ta to 2 Al and 1 Ta; C to 1 Al; C to 2 Al and 1 Ta; O to 2 Al", "CO*": "C to 1 Ta"}, "along_the_path": {"before": {"eV_against_the_top_on_the_structures_mesh": -0.08, "parting_Ta1–C14_Å": 2.52, "bonded": "Ta to 2 Al and 1 Ta; C to 2 Al and 1 Ta; O to 1 Al (×2); C to 2 Al"}, "top": {"eV_against_the_top_on_the_structures_mesh": 0.0, "parting_Ta1–C14_Å": 3.09, "bonded": "Ta to 2 Al; C to 2 Al and 1 Ta; O to 1 Al (×2); C to 2 Al"}, "after": {"eV_against_the_top_on_the_structures_mesh": -0.56, "parting_Ta1–C14_Å": 3.97, "bonded": "Ta to 2 Al; C to 2 Al and 1 Ta; O to 1 Al (×2); C to 1 Al"}}, "at_the_top": {"bonds_to_the_slab_Å": {"Ta1–Al(s)": [2.8, 2.91], "C14–Al(s)": [2.07, 2.15], "C14–Ta(s)": [2.08], "O15–Al(s)": [1.82], "C16–Al(s)": [2.07, 2.43], "O17–Al(s)": [1.94]}, "own_bonds_Å": {"Ta1–C2": 2.4, "Ta1–C4": 2.4, "C2–C4": 1.42, "Ta1–C6": 2.38, "C4–C6": 1.42, "Ta1–C8": 2.37, "C6–C8": 1.43, "Ta1–C10": 2.39, "C2–C10": 1.43, "C8–C10": 1.43, "Ta1–C12": 2.07, "C12–O13": 1.16, "C14–O15": 1.34, "Ta1–C16": 2.12, "C16–O17": 1.27, "Ta1–C18": 2.12, "C18–O19": 1.16}, "bader_charge_e": -3.06, "bader_charges_e": {"Ta1": 1.5, "C2": -0.14, "C4": -0.13, "C6": -0.13, "C8": -0.15, "C10": -0.16, "C12": 0.79, "O13": -1.11, "C14": -0.68, "O15": -1.25, "C16": -0.2, "O17": -1.27, "C18": 0.63, "O19": -1.13}, "work_function_eV": {"clean": 4.01, "with_it": 3.87}, "d_band_centre_of_the_bonded_atoms_when_clean_eV": 0.47, "largest_move_of_a_slab_atom_Å": 0.36, "wavenumbers_cm-1": "33i 46 52 58 65 80 89 103 112 122 138 209 257 288 304 322 330 334 346 363 373 386 395 415 435 464 473 483 497 601 606 805 820 827 830 833 891 907 995 1003 1049 1058 1096 1107 1247 1331 1342 1356 1410 1418 1877 1950 3104 3122 3140 3147 3156", "structure_Å": "Ta1 0.00 0.00 2.43; C2 0.28 -1.57 4.22; H3 1.26 -1.89 4.55; C4 -0.46 -0.47 4.74; H5 -0.12 0.20 5.52; C6 -1.70 -0.41 4.05; H7 -2.48 0.33 4.21; C8 -1.73 -1.47 3.10; H9 -2.55 -1.70 2.42; C10 -0.51 -2.20 3.21; H11 -0.24 -3.09 2.64; C12 0.55 1.83 3.24; O13 0.76 2.80 3.83; C14 1.88 1.86 0.84; O15 2.94 2.05 1.64; C16 -1.59 1.18 1.68; O17 -2.69 1.75 1.98; C18 2.05 -0.52 2.30; O19 3.16 -0.80 2.51; Al(s) 0.92 -1.56 0.15; Al(s) -1.26 0.11 -0.06; Ta(s) 1.27 1.08 -0.99; Al(s) 1.28 3.69 0.06; Al(s) 3.90 1.80 0.12; Al(s) -3.35 1.88 0.15"}}, "notes": ["Whatever has over nine atoms other than H is in a wider cell than the rest. Each energy is taken against its own cell's clean slab.", "In RPBE the reactant lies above the free molecule at this structure, so that method's rates here mean little."], "run_times": ["a search for a fragment's poses with the learned potential PET-MAD (131 atoms): 2,718 s on 16 vCPUs (Intel Xeon).", "a search for a step's saddles with the learned potential PET-MAD (131 atoms): 1,333 s on 16 vCPUs (AMD EPYC).", "rev-vdW-DF2 search for a saddle and its ends in our DFT code, with the learned potential PET-MAD choosing the steps, 2 runs (131 atoms): 311 to 2,092 s each on 16 vCPUs (AMD EPYC).", "rev-vdW-DF2 relaxation of a slab in our DFT code (112 atoms): 74 s on 16 vCPUs (AMD EPYC).", "rev-vdW-DF2 single point on a slab in our DFT code, with a search for lower electronic states, 2 runs (112 atoms): 42 to 577 s each on 16 vCPUs (AMD EPYC).", "r²SCAN+rVV10 single point on a slab in our DFT code, with a search for lower electronic states, 2 runs (112 to 131 atoms): 257 to 446 s each on 16 vCPUs (AMD EPYC, Intel Xeon).", "optB88-vdW single point on a slab in our DFT code, with a search for lower electronic states, 2 runs (112 to 131 atoms): 103 to 310 s each on 16 vCPUs (AMD EPYC, Intel Xeon).", "RPBE single point on a slab in our DFT code, with a search for lower electronic states, 2 runs (112 to 131 atoms): 89 to 156 s each on 16 vCPUs (Intel Xeon).", "searches for saddles and their ends with a learned potential, and not DFT (131 atoms): 36 s on one shared H100.", "a run of our DFT code that needed more memory (131 atoms): 1,004 s on 16 vCPUs (Intel Xeon).", "rev-vdW-DF2 single point on a slab in our DFT code, with a search for lower electronic states (131 atoms): 672 s on 32 vCPUs (Intel Xeon).", "rev-vdW-DF2 force constants of an adsorbate by finite differences in our DFT code, 4 runs (131 atoms): 843 to 1,014 s each on 16 vCPUs (AMD EPYC, Intel Xeon)."]}